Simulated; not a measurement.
{"material": "amorphous Al₀.₆Ta₀.₄O₁.₉ on monolayer WSe₂", "family": "amorphous insulators on monolayer channels", "design": {"channel": "WSe2", "host": "Al", "guest": "Ta", "share": 0.4, "nitrogen": 0}, "what": "one periodic stack of amorphous Al₀.₆Ta₀.₄O₁.₉ and monolayer WSe₂, with two interfaces", "formula": "Al26Ta18W12H8O88Se24", "method": "A stack is periodic, with one perfect trigonal prismatic sheet of 12 formula units between the two faces of a film of the insulator. The film was melted and quenched alone by the learned potential PET-MAD, with every mass set to 25 u, and four hydrogens on each face, which extra anions balance (two H₂O in an oxide). Restraints kept it within 21 Å, the anions apart, and each hydrogen on an anion near its face. That potential, with D3's dispersion, laid the sheet on the film and set the stack's height. Then r²SCAN+rVV10 relaxed its atoms for up to about eight steps at Γ, and r²SCAN at one other k-point lined up the sheet and the film's middle by the potentials at their atoms. The insulator's edges are medians over 6 cells of the glass alone, which PET-MAD quenched and r²SCAN relaxed. They are from PBE0 with 1/ε∞ of exact exchange, in one snapshot of PET-MAD's zero-point and 300 K vibrations. The sheet is cut from the 2H crystal, as r²SCAN+rVV10 relaxes that. Its edges are the free sheet's in HSE06, each moved as spin–orbit coupling moves r²SCAN's. The code is our DFT code, but for the crystal, the spin–orbit shifts and the glass's ε∞, which are VASP's.", "check_against_measurements": {"summary": "This method failed its check, against 20 barriers for holes by photoemission on MoS₂ and WS₂ of one or more layers. A change of insulator was 1.31 eV off (root mean square), where 0.5 was allowed and predicting no change gives 1.28. The values were 1.0 eV off, and the worst, one each of TiO₂ and ZnO, 2.5 eV. Three changes of channel on silica were 0.95 eV off, against 0.57. Six conduction edges by internal photoemission were from 0.4 eV too low to 1.4 eV too high. These figures are from before hydrogen was tethered to the anions in the melt. The channel's gap, which the barrier for electrons subtracts, is unchecked, as are the density, the permittivity and the bonds.", "properties": {}}, "caveats": ["The barriers rest on the dipoles of the film's faces, which the potential and the assumed amount of hydrogen set, and the standard errors leave that out. The potential feels no long-range field, and nothing keeps a film unpolarised. So a stack's barriers are for the film's middle, between faces whose own can differ by 2 eV. An insulator that is grown on a sheet may meet it quite differently, and its screening of the sheet's gap isn't included.", "A stack has a gap if r²SCAN gives it over 0.3 eV at its one k-point. The others are averaged in, and the mean is unsound if they are the majority.", "By our own rule, a cell is partly crystallised if its cations' strongest Bragg peak is over half a perfect crystal's. Glassy ones have 0.15 to 0.4 of it, and some lie between.", "The hybrid's gaps of these glasses can miss those of real films by about 2 eV either way. Silica's is 9.9 eV against a measured 8.9 (Afanas'ev and Stesmans, 2000).", "The quick quench leaves defects in some films, such as molecules of water, or silicon with under four anions."], "this_stack": {"electron_barrier_ev": 0.626, "hole_barrier_ev": 4.099, "r2scan_gap_at_one_k_point_ev": 1.42}, "mean_of_all_stacks": {"electron_barrier_ev": 0.874, "hole_barrier_ev": 3.851, "percent_with_a_gap": 100.0}, "partly_crystallised": false, "strongest_bragg_peak_of_the_cations": 0.261, "closest_pair_across_without_hydrogen": {"atoms": "Se–O", "angstrom": 3.09}, "hydrogens_on_no_anion": 0, "oxygens_with_two_or_more_hydrogens": 0, "quench_ps": 14.1, "structure_from_learned_potential": {"lattice_angstrom": [[11.424, 0.0, 0.0], [-5.712, 9.894, 0.0], [0.0, 0.0, 27.265]], "sites_fractional": [["W", 0.1442, 0.6565, 0.049], ["Se", 0.8107, 0.3224, 0.9884], ["Se", 0.8109, 0.3244, 0.1105], ["W", 0.3114, 0.9905, 0.0495], ["Se", 0.977, 0.6567, 0.9878], ["Se", 0.9758, 0.6557, 0.109], ["W", 0.145, 0.1572, 0.0498], ["Se", 0.8082, 0.8216, 0.9894], ["Se", 0.8106, 0.8225, 0.1109], ["W", 0.3109, 0.4905, 0.0492], ["Se", 0.9776, 0.1569, 0.9899], ["Se", 0.978, 0.1574, 0.1108], ["W", 0.4778, 0.8236, 0.0495], ["Se", 0.1437, 0.4894, 0.988], ["Se", 0.1448, 0.4913, 0.1103], ["W", 0.4777, 0.3237, 0.0493], ["Se", 0.1445, 0.9905, 0.9886], ["Se", 0.1437, 0.9893, 0.1104], ["W", 0.6429, 0.6554, 0.0499], ["Se", 0.311, 0.3233, 0.9883], ["Se", 0.3113, 0.3246, 0.1102], ["W", 0.8102, 0.9893, 0.0502], ["Se", 0.4779, 0.6569, 0.9883], ["Se", 0.4767, 0.6566, 0.1106], ["W", 0.6441, 0.1568, 0.05], ["Se", 0.3113, 0.8239, 0.9883], ["Se", 0.3107, 0.8232, 0.11], ["W", 0.8092, 0.4892, 0.0487], ["Se", 0.4783, 0.1568, 0.9887], ["Se", 0.477, 0.1572, 0.1108], ["W", 0.9763, 0.823, 0.0491], ["Se", 0.6434, 0.4901, 0.9879], ["Se", 0.6439, 0.4892, 0.1106], ["W", 0.9778, 0.3243, 0.0498], ["Se", 0.6453, 0.9909, 0.9889], ["Se", 0.6437, 0.9898, 0.1111], ["O", 0.73, 0.2607, 0.6045], ["Al", 0.768, 0.0393, 0.5366], ["O", 0.5447, 0.63, 0.4183], ["O", 0.4168, 0.7259, 0.8145], ["O", 0.7164, 0.5971, 0.7767], ["O", 0.9869, 0.6492, 0.7009], ["Ta", 0.2388, 0.7179, 0.2567], ["O", 0.5143, 0.0191, 0.6488], ["Al", 0.8793, 0.1005, 0.7499], ["Al", 0.4828, 0.0443, 0.2902], ["Al", 0.9615, 0.194, 0.3362], ["O", 0.1446, 0.4874, 0.8315], ["O", 0.6774, 0.9408, 0.8709], ["Al", 0.0841, 0.9683, 0.7609], ["O", 0.0856, 0.2715, 0.4921], ["O", 0.1353, 0.8282, 0.2853], ["Al", 0.324, 0.9629, 0.7847], ["Al", 0.1628, 0.1328, 0.3966], ["O", 0.0158, 0.0598, 0.6304], ["O", 0.0566, 0.21, 0.3926], ["Ta", 0.7697, 0.5669, 0.3606], ["O", 0.8055, 0.0496, 0.6882], ["O", 0.9177, 0.0292, 0.5268], ["O", 0.3502, 0.0921, 0.2895], ["O", 0.9718, 0.406, 0.6666], ["Al", 0.6928, 0.0086, 0.3594], ["Ta", 0.5784, 0.4119, 0.7617], ["Al", 0.7367, 0.5605, 0.4907], ["O", 0.7703, 0.0493, 0.601], ["Ta", 0.3126, 0.6934, 0.5029], ["O", 0.3063, 0.2182, 0.3612], ["O", 0.7269, 0.1636, 0.5177], ["O", 0.3891, 0.8912, 0.2567], ["O", 0.9297, 0.9708, 0.9015], ["O", 0.1829, 0.2561, 0.8439], ["Ta", 0.6269, 0.237, 0.5451], ["Al", 0.3029, 0.9762, 0.5391], ["O", 0.1171, 0.6864, 0.2046], ["O", 0.6748, 0.8217, 0.7773], ["Al", 0.0016, 0.4919, 0.3415], ["O", 0.0723, 0.96, 0.3721], ["O", 0.7999, 0.8073, 0.6896], ["O", 0.1342, 0.9504, 0.5293], ["O", 0.3128, 0.6156, 0.2322], ["O", 0.3904, 0.2106, 0.8822], ["O", 0.9898, 0.6402, 0.3708], ["O", 0.0348, 0.0721, 0.7311], ["Ta", 0.1039, 0.1235, 0.5173], ["O", 0.9189, 0.8131, 0.5992], ["O", 0.8533, 0.7469, 0.3382], ["Al", 0.0898, 0.4057, 0.7099], ["O", 0.8333, 0.8629, 0.428], ["O", 0.6237, 0.2919, 0.7874], ["O", 0.6576, 0.6573, 0.5057], ["O", 0.7039, 0.0615, 0.774], ["O", 0.3007, 0.0088, 0.6022], ["O", 0.6497, 0.896, 0.5035], ["O", 0.9348, 0.8218, 0.7814], ["O", 0.5945, 0.5208, 0.3415], ["O", 0.8121, 0.4383, 0.33], ["O", 0.6876, 0.804, 0.5959], ["Al", 0.574, 0.6594, 0.5647], ["O", 0.29, 0.4449, 0.4063], ["Al", 0.7751, 0.7667, 0.7506], ["O", 0.553, 0.4047, 0.6956], ["O", 0.4332, 0.0632, 0.7331], ["Ta", 0.6628, 0.7918, 0.4546], ["O", 0.3074, 0.2414, 0.2257], ["O", 0.7029, 0.2204, 0.7078], ["O", 0.4283, 0.6633, 0.5401], ["O", 0.4194, 0.69, 0.3462], ["O", 0.2385, 0.2114, 0.5639], ["O", 0.9273, 0.2289, 0.8805], ["O", 0.6366, 0.1838, 0.2764], ["Al", 0.432, 0.8312, 0.3821], ["O", 0.1805, 0.1154, 0.4578], ["Ta", 0.3324, 0.985, 0.6726], ["Ta", 0.0506, 0.2966, 0.8288], ["O", 0.7927, 0.1809, 0.3607], ["O", 0.0931, 0.1813, 0.2989], ["Al", 0.8749, 0.6697, 0.8175], ["O", 0.0175, 0.4275, 0.3989], ["Al", 0.8915, 0.8975, 0.3672], ["Al", 0.3334, 0.1838, 0.6067], ["Ta", 0.7012, 0.1284, 0.6521], ["Al", 0.7774, 0.2733, 0.3111], ["O", 0.9896, 0.2885, 0.7594], ["Ta", 0.9323, 0.5379, 0.6478], ["Ta", 0.1164, 0.8173, 0.3514], ["O", 0.9036, 0.6684, 0.5093], ["O", 0.4118, 0.3483, 0.7896], ["O", 0.6141, 0.885, 0.4038], ["Ta", 0.0141, 0.773, 0.5584], ["Ta", 0.2747, 0.2436, 0.2947], ["O", 0.23, 0.047, 0.8027], ["Al", 0.5867, 0.4336, 0.6313], ["O", 0.3474, 0.4309, 0.303], ["Ta", 0.4374, 0.5443, 0.3622], ["O", 0.9457, 0.5719, 0.8052], ["O", 0.5291, 0.5206, 0.5991], ["O", 0.2774, 0.1443, 0.6681], ["O", 0.6809, 0.3999, 0.5146], ["O", 0.2711, 0.8034, 0.6741], ["O", 0.2271, 0.782, 0.7852], ["O", 0.7467, 0.5477, 0.4263], ["Al", 0.6043, 0.1393, 0.7621], ["Al", 0.1532, 0.7265, 0.7245], ["O", 0.1685, 0.3274, 0.6841], ["O", 0.0434, 0.6465, 0.5954], ["Al", 0.3066, 0.2144, 0.8305], ["Ta", 0.582, 0.8914, 0.8125], ["Al", 0.2462, 0.6352, 0.7964], ["O", 0.8415, 0.0018, 0.3382], ["Ta", 0.1219, 0.3818, 0.4362], ["O", 0.7624, 0.5018, 0.6326], ["O", 0.1689, 0.5294, 0.4832], ["O", 0.3871, 0.7684, 0.4443], ["O", 0.1738, 0.911, 0.7228], ["O", 0.176, 0.5747, 0.7359], ["O", 0.8449, 0.6917, 0.8771], ["O", 0.2517, 0.8051, 0.5308], ["O", 0.1503, 0.613, 0.3115], ["Ta", 0.8325, 0.9237, 0.6362], ["Al", 0.1281, 0.1625, 0.6774], ["O", 0.9251, 0.0839, 0.811], ["Al", 0.8543, 0.048, 0.8698], ["O", 0.4566, 0.1034, 0.5198], ["O", 0.959, 0.3372, 0.3044], ["O", 0.4837, 1.0, 0.8111], ["O", 0.5092, 0.2736, 0.5998], ["O", 0.2789, 0.8489, 0.375], ["O", 0.5284, 0.9738, 0.3407], ["H", 0.0628, 0.729, 0.2061], ["H", 0.2765, 0.0121, 0.2741], ["H", 0.319, 0.5411, 0.2462], ["H", 0.3614, 0.2137, 0.2074], ["H", 0.4662, 0.1969, 0.8795], ["H", 0.8638, 0.781, 0.887], ["H", 0.9753, 0.5362, 0.8312], ["H", 0.0257, 0.0137, 0.8969]]}, "structure_after_r2scan": {"lattice_angstrom": [[11.424, 0.0, 0.0], [-5.712, 9.894, 0.0], [0.0, 0.0, 27.265]], "sites_fractional": [["W", 0.1088, 0.6375, 0.0521], ["Se", 0.7747, 0.3034, 0.9911], ["Se", 0.7754, 0.305, 0.1139], ["W", 0.2757, 0.9708, 0.0525], ["Se", 0.9413, 0.637, 0.9908], ["Se", 0.9403, 0.6377, 0.1122], ["W", 0.1085, 0.1375, 0.0523], ["Se", 0.7733, 0.8033, 0.9909], ["Se", 0.7746, 0.8035, 0.1135], ["W", 0.2743, 0.4708, 0.0519], ["Se", 0.9411, 0.1381, 0.9919], ["Se", 0.9419, 0.1377, 0.1137], ["W", 0.4425, 0.8044, 0.0521], ["Se", 0.1076, 0.4706, 0.9907], ["Se", 0.1089, 0.4717, 0.1137], ["W", 0.4412, 0.3042, 0.0521], ["Se", 0.11, 0.9711, 0.9913], ["Se", 0.1079, 0.9702, 0.1135], ["W", 0.608, 0.6368, 0.0522], ["Se", 0.2745, 0.3038, 0.9905], ["Se", 0.2745, 0.3049, 0.113], ["W", 0.7745, 0.9702, 0.0525], ["Se", 0.4418, 0.6375, 0.9908], ["Se", 0.4413, 0.6369, 0.1133], ["W", 0.6089, 0.1375, 0.0529], ["Se", 0.2756, 0.8044, 0.9909], ["Se", 0.2764, 0.8042, 0.1132], ["W", 0.7736, 0.4697, 0.052], ["Se", 0.4428, 0.1373, 0.9916], ["Se", 0.4414, 0.138, 0.1139], ["W", 0.9409, 0.8047, 0.0517], ["Se", 0.6076, 0.4702, 0.9905], ["Se", 0.6076, 0.4702, 0.1135], ["W", 0.9418, 0.3051, 0.0526], ["Se", 0.6089, 0.9717, 0.9911], ["Se", 0.6083, 0.9702, 0.114], ["O", 0.7699, 0.3081, 0.6037], ["Al", 0.7783, 0.0487, 0.5366], ["O", 0.5417, 0.6344, 0.4216], ["O", 0.4343, 0.7293, 0.8076], ["O", 0.7353, 0.602, 0.7728], ["O", 0.0189, 0.6406, 0.6859], ["Ta", 0.2264, 0.7281, 0.259], ["O", 0.5565, 0.0632, 0.6434], ["Al", 0.8973, 0.1029, 0.7481], ["Al", 0.4841, 0.0478, 0.289], ["Al", 0.9607, 0.1985, 0.3388], ["O", 0.1628, 0.49, 0.8247], ["O", 0.6946, 0.9443, 0.8682], ["Al", 0.1057, 0.9673, 0.7527], ["O", 0.0813, 0.2723, 0.4972], ["O", 0.1412, 0.8464, 0.2892], ["Al", 0.3468, 0.964, 0.7827], ["Al", 0.1568, 0.131, 0.3983], ["O", 0.0382, 0.0713, 0.6239], ["O", 0.0516, 0.2104, 0.3958], ["Ta", 0.7614, 0.5678, 0.3616], ["O", 0.8318, 0.0667, 0.6856], ["O", 0.9212, 0.0267, 0.5274], ["O", 0.3576, 0.103, 0.2919], ["O", 0.9634, 0.3779, 0.6636], ["Al", 0.691, 0.0094, 0.3575], ["Ta", 0.594, 0.4145, 0.762], ["Al", 0.7453, 0.5755, 0.4908], ["O", 0.7942, 0.072, 0.6003], ["Ta", 0.3176, 0.6994, 0.5063], ["O", 0.3008, 0.2203, 0.3635], ["O", 0.7389, 0.1768, 0.5203], ["O", 0.3818, 0.8962, 0.255], ["O", 0.9376, 0.9634, 0.9002], ["O", 0.1973, 0.2531, 0.8398], ["Ta", 0.6422, 0.2549, 0.5463], ["Al", 0.3157, 0.9891, 0.5372], ["O", 0.0966, 0.6734, 0.2099], ["O", 0.6997, 0.8278, 0.7748], ["Al", 0.9965, 0.4989, 0.3478], ["O", 0.0694, 0.9566, 0.3742], ["O", 0.8195, 0.8223, 0.6861], ["O", 0.1464, 0.9604, 0.5294], ["O", 0.2927, 0.6126, 0.2453], ["O", 0.394, 0.1934, 0.879], ["O", 0.977, 0.6438, 0.3775], ["O", 0.0529, 0.0733, 0.7264], ["Ta", 0.1097, 0.1269, 0.5211], ["O", 0.9377, 0.8179, 0.5968], ["O", 0.8382, 0.7442, 0.3376], ["Al", 0.0981, 0.4037, 0.7058], ["O", 0.8313, 0.8651, 0.4279], ["O", 0.6378, 0.2942, 0.7883], ["O", 0.6631, 0.6672, 0.5075], ["O", 0.7203, 0.062, 0.7709], ["O", 0.3229, 0.023, 0.6001], ["O", 0.6554, 0.9097, 0.5031], ["O", 0.9578, 0.8213, 0.7737], ["O", 0.5827, 0.5162, 0.3443], ["O", 0.8091, 0.4406, 0.3327], ["O", 0.7046, 0.8222, 0.5939], ["Al", 0.5847, 0.6724, 0.5665], ["O", 0.2869, 0.4411, 0.4116], ["Al", 0.7956, 0.7706, 0.7465], ["O", 0.5618, 0.4018, 0.6963], ["O", 0.4537, 0.0659, 0.7312], ["Ta", 0.6634, 0.7992, 0.4555], ["O", 0.3067, 0.2514, 0.2289], ["O", 0.7241, 0.2327, 0.7106], ["O", 0.4389, 0.6771, 0.543], ["O", 0.4107, 0.6877, 0.3506], ["O", 0.2601, 0.2244, 0.5619], ["O", 0.947, 0.2315, 0.8778], ["O", 0.6416, 0.1847, 0.277], ["Al", 0.4331, 0.8351, 0.3844], ["O", 0.1793, 0.1228, 0.4599], ["Ta", 0.3634, 0.9977, 0.6687], ["Ta", 0.0681, 0.2977, 0.8257], ["O", 0.7908, 0.1819, 0.3607], ["O", 0.0899, 0.1844, 0.3015], ["Al", 0.8973, 0.6714, 0.8112], ["O", 0.0173, 0.4331, 0.4042], ["Al", 0.8902, 0.8972, 0.3668], ["Al", 0.3531, 0.1965, 0.6053], ["Ta", 0.7474, 0.1698, 0.6518], ["Al", 0.7806, 0.2796, 0.3119], ["O", 0.0061, 0.2888, 0.7561], ["Ta", 0.9283, 0.5156, 0.6384], ["Ta", 0.1189, 0.813, 0.3548], ["O", 0.9155, 0.688, 0.504], ["O", 0.4284, 0.3519, 0.7899], ["O", 0.6145, 0.8895, 0.4035], ["Ta", 0.0288, 0.7745, 0.555], ["Ta", 0.2721, 0.2489, 0.297], ["O", 0.2486, 0.0461, 0.7951], ["Al", 0.5998, 0.4485, 0.6337], ["O", 0.3379, 0.4347, 0.3069], ["Ta", 0.4307, 0.5436, 0.3665], ["O", 0.9621, 0.5702, 0.7951], ["O", 0.5408, 0.5361, 0.6025], ["O", 0.2982, 0.1563, 0.6662], ["O", 0.6964, 0.4162, 0.5153], ["O", 0.3133, 0.8188, 0.6686], ["O", 0.247, 0.7855, 0.7763], ["O", 0.7373, 0.5518, 0.4272], ["Al", 0.6222, 0.1431, 0.7628], ["Al", 0.179, 0.7307, 0.714], ["O", 0.1818, 0.3318, 0.6789], ["O", 0.0326, 0.6204, 0.5842], ["Al", 0.3197, 0.2096, 0.8273], ["Ta", 0.6022, 0.8932, 0.8096], ["Al", 0.2633, 0.6367, 0.7892], ["O", 0.8414, 0.0043, 0.3389], ["Ta", 0.1181, 0.3801, 0.4407], ["O", 0.775, 0.5278, 0.6363], ["O", 0.1784, 0.5338, 0.4864], ["O", 0.3947, 0.7756, 0.4482], ["O", 0.1896, 0.9105, 0.7111], ["O", 0.1944, 0.5758, 0.7283], ["O", 0.8744, 0.6943, 0.8709], ["O", 0.2534, 0.8129, 0.5324], ["O", 0.1409, 0.64, 0.3203], ["Ta", 0.8529, 0.9387, 0.6331], ["Al", 0.1465, 0.1688, 0.674], ["O", 0.9411, 0.0853, 0.8088], ["Al", 0.8731, 0.0498, 0.8687], ["O", 0.4715, 0.1201, 0.5201], ["O", 0.9646, 0.3492, 0.3095], ["O", 0.5037, 0.0037, 0.8099], ["O", 0.53, 0.291, 0.5999], ["O", 0.282, 0.8558, 0.3815], ["O", 0.5255, 0.9714, 0.3394], ["H", 0.0531, 0.7144, 0.1921], ["H", 0.2772, 0.0214, 0.2801], ["H", 0.3044, 0.5421, 0.2603], ["H", 0.3554, 0.2244, 0.2073], ["H", 0.4734, 0.1854, 0.8803], ["H", 0.8871, 0.7795, 0.8833], ["H", 0.9918, 0.5315, 0.82], ["H", 0.034, 0.0044, 0.9027]]}, "definitions": "The barrier for holes is the channel's valence edge less the insulator's, and that for electrons is the insulator's conduction edge less the channel's. By our own rule, the glass's valence edge passes over one filled level for every 20 anions, which in oxides usually puts it 0.2 to 0.7 eV under the highest, and with nitrogen can put it further. Its conduction edge passes over up to as many empty levels that are spread over fewer than ten atoms.", "run_times": ["r²SCAN and HSE06 on the channel in our DFT code, 2 runs (3 to 12 atoms): 24 to 45 s each on 16 vCPUs (AMD EPYC, Intel Xeon).", "melt, quench and vibrations of the glass with PET-MAD, 6 runs (110 atoms): 2,132 to 2,252 s each on 4 vCPUs (AMD EPYC).", "r²SCAN relaxation of the glass in our DFT code, 6 runs (110 atoms): 205 to 323 s each on 16 vCPUs (AMD EPYC, Intel Xeon).", "levels of the glass in our DFT code, once with HSE06 and twice with dielectric-dependent PBE0, 6 runs (110 atoms): 183 to 778 s each on 16 vCPUs (AMD EPYC, Intel Xeon).", "melt and quench of the film with PET-MAD, 16 runs (140 atoms): 968 to 2,696 s each on 4 vCPUs (AMD EPYC, Intel Xeon).", "relaxation of the sheet on the film with PET-MAD and D3, 16 runs (176 atoms): 265 to 704 s each on 4 vCPUs (AMD EPYC, Intel Xeon).", "r²SCAN+rVV10 relaxation of the stack in our DFT code, 16 runs (176 atoms): 73 to 151 s each on 16 vCPUs (AMD EPYC, Intel Xeon)."]}